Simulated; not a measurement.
{"material": "amorphous SiO₂/largely crystalline HfO₂ with an oxide layer of 50% Mg and 50% W", "family": "dipole layers between amorphous silica and largely crystalline hafnia", "design": {"dopant": "Mg", "codopant": "W", "share": 50}, "added_cations_1e14_per_cm2": {"Mg": 3.63, "W": 3.63}, "method": "Learned potentials made this structure. NEP89 quenched the two films, and PET-MAD relaxed them, and then, with every mass set to 25 u, melted the middle of the stack at 5000 K, held it at 3200 K for 4.5 ps, cooled it to 1400 K in 9 ps and then to 100 K, and relaxed it. r²SCAN at 500 eV (PAW, Γ point, dipole correction) then relaxed it for up to 12 steps, towards 0.12 eV/Å. Atoms tagged 0 stayed where the potentials put them, and those tagged 2 moved as one body. The undoped stacks' and crystalline oxides' values were calculated beforehand in the DFT code, with the same PAW files. A threshold shift is the vacuum step of a blank, which is the same stack with a layer of HfO₂, less this stack's.", "check_against_measurements": "This method missed its check: for six elements, differences between mean shifts were 0.32 V off, where 0.25 was allowed and predicting no change gives 0.44. That supports a large change's direction, and not its size. The other quantities are unchecked. No measured shift was compared for W.", "limits": "There is no silicon channel, gate metal or fixed charge, and the layer was put at the interface by hand. The potentials have no explicit long-range electrostatics. PET-MAD's energies favour large dipoles more than r²SCAN's do, so it probably exaggerates differences between layers. The slab's free faces can set its gap. The melt's height is fixed by an assumed volume for each oxide, which the added thickness mostly repeats.", "note": "This is one small glass. Its step scatters from glass to glass by 0.6 to 1.2 V, depending on the layer, so only the mean of many is a prediction. A state's shares are as the DFT code divides it among the atoms, and another division would give other shares.", "zero_of_the_shifts": "The blank only adds HfO₂ to HfO₂, which should shift nothing, yet its vacuum step lies 0.26 ± 0.05 V from that of the stack with no layer, for an unknown cause. So the zero of these shifts is unsure by about that much, and those from the blank were mostly more negative than the measured ones. This layer's mean shift is negative from the blank and positive from the stack with no layer, so the calculation doesn't show which way it moves a threshold.", "threshold_shift_of_all_cells_V": {"mean": -0.218, "standard_error": 0.084, "cells": 128, "mean_from_the_stack_with_no_layer": 0.047}, "r2SCAN": {"vacuum_step_hafnia_less_silica_eV": -0.513, "slab_gap_eV": 2.382, "highest_filled_state_shares": {"Si": 0.0, "O": 0.95, "Hf": 0.05, "W": 0.0, "Mg": 0.0}, "lowest_empty_state_shares": {"Si": 0.01, "O": 0.4, "Hf": 0.03, "W": 0.57, "Mg": 0.0}, "threshold_shift_V": -1.419, "largest_force_left_eV_per_angstrom": 0.335, "dopants": {"Mg": {"effective_coordination_number": 4.42, "oxygen_bond_angstrom": 2.007, "share_of_its_oxygens_on_Si": 0.44, "share_of_its_oxygens_on_Hf": 0.5}, "W": {"effective_coordination_number": 4.96, "oxygen_bond_angstrom": 1.856, "share_of_its_oxygens_on_Si": 0.24, "share_of_its_oxygens_on_Hf": 0.47}}, "Si_O_Si_bridges": 43, "oxygens_on_one_Si": 10, "O_O_bonds": 0}, "structure_from_the_learned_potentials": {"cell_angstrom": [10.5, 10.5, 29.0], "elements": "Si O O O O Si Si O O O Si O Si O O Si Si O Si Si O O O O O O O Si O O Si O O O O O O O Si O Si Si O O Si O Si O O O O Si O O O O Si O O O Si O O Si O O Si O O Si Si Si O Hf Hf O O O O O O O O Hf O Hf O O O O O Hf O Hf O Hf O O O O O Hf Hf O O Hf Hf O O O O O Hf Hf O O O O Hf Hf O O O O Hf Hf O O O O Hf Hf O O Hf Hf O Hf Hf O O O Hf O O O W O O O Mg O O O O O O O Mg O O W O W O Mg W Mg", "tags": "000001011011011100101010101100101100001101100101011011011110000110100100221222121111112221212121122121112212111222111122122112111222222112212211111111111111111111111111", "positions_angstrom": [[2.89, 8.423, 5.609], [7.888, 6.806, 5.958], [8.286, 2.009, 6.936], [9.665, 8.575, 5.461], [4.387, 8.602, 5.034], [9.83, 4.172, 13.582], [6.776, 9.222, 8.491], [4.377, 3.184, 9.69], [0.098, 3.028, 18.03], [8.072, 8.752, 7.627], [10.397, 9.722, 11.914], [9.842, 7.706, 9.501], [1.938, 3.24, 6.676], [6.915, 10.498, 9.493], [5.26, 5.703, 9.331], [9.6, 6.081, 9.533], [1.843, 8.073, 8.15], [3.144, 2.26, 6.197], [8.52, 7.988, 10.445], [1.388, 6.0, 6.151], [4.738, 0.809, 10.506], [4.971, 0.527, 5.444], [0.916, 8.476, 11.972], [1.742, 9.541, 5.252], [0.347, 5.163, 9.847], [8.966, 5.626, 8.146], [8.446, 6.327, 10.759], [7.279, 3.237, 11.985], [0.643, 9.047, 7.609], [0.4, 2.81, 6.372], [0.915, 1.239, 9.648], [2.182, 4.626, 5.913], [4.381, 4.851, 12.858], [8.714, 3.817, 12.391], [7.006, 9.18, 5.199], [5.868, 2.868, 5.888], [1.496, 6.551, 7.683], [10.315, 5.756, 5.854], [2.322, 8.033, 11.324], [8.894, 9.121, 11.521], [8.16, 8.385, 6.033], [6.264, 0.484, 10.927], [10.405, 10.379, 13.374], [10.125, 0.452, 5.982], [8.85, 5.644, 6.522], [2.514, 1.097, 9.209], [0.329, 9.528, 6.071], [2.188, 8.063, 9.708], [4.987, 1.571, 7.948], [0.747, 2.658, 10.383], [9.726, 5.576, 14.325], [9.874, 1.693, 6.953], [0.43, 0.124, 10.686], [6.038, 10.0, 12.223], [2.157, 7.042, 5.174], [7.02, 8.095, 9.733], [4.995, 8.694, 12.564], [2.561, 4.384, 10.838], [5.776, 7.374, 12.272], [5.635, 9.435, 7.364], [4.702, 1.822, 6.355], [6.578, 3.609, 8.25], [3.113, 8.473, 7.226], [1.438, 3.97, 9.761], [7.828, 4.013, 15.966], [1.97, 3.516, 8.261], [4.073, 1.646, 9.305], [10.328, 1.296, 8.438], [8.047, 4.34, 6.058], [5.634, 4.184, 9.432], [7.188, 3.207, 6.78], [5.518, 9.542, 5.751], [3.443, 2.095, 22.138], [10.442, 0.625, 23.531], [3.353, 10.028, 19.65], [6.938, 2.095, 22.143], [5.187, 4.582, 23.908], [5.193, 7.023, 23.959], [1.78, 8.337, 15.003], [5.194, 9.832, 23.904], [10.297, 0.772, 16.522], [5.947, 0.694, 19.205], [3.528, 4.974, 18.247], [0.51, 9.846, 15.192], [8.515, 0.66, 19.956], [10.487, 4.2, 19.633], [10.439, 4.623, 21.951], [10.437, 7.346, 22.146], [10.447, 9.874, 21.947], [8.689, 8.563, 20.322], [1.695, 9.829, 23.902], [1.564, 7.433, 18.669], [3.44, 4.623, 21.953], [3.52, 3.454, 19.551], [10.44, 2.097, 22.145], [7.126, 2.382, 19.588], [1.796, 8.729, 20.298], [3.44, 7.344, 22.149], [8.688, 4.582, 23.907], [5.149, 9.977, 16.432], [6.945, 7.342, 22.14], [8.791, 2.046, 16.025], [6.939, 9.609, 19.878], [1.668, 3.285, 20.299], [1.694, 1.771, 23.955], [3.443, 0.625, 23.53], [10.152, 10.022, 19.907], [8.686, 7.027, 23.966], [7.593, 9.306, 17.926], [9.701, 8.324, 15.702], [3.12, 8.769, 18.106], [3.446, 9.869, 21.948], [6.941, 5.876, 23.535], [8.689, 3.212, 22.433], [5.273, 3.076, 20.329], [5.058, 8.892, 20.231], [4.6, 4.26, 15.586], [10.43, 8.516, 18.356], [6.939, 0.627, 23.534], [8.69, 8.462, 22.431], [1.246, 0.437, 19.093], [1.688, 4.579, 23.907], [8.694, 9.835, 23.899], [3.894, 6.804, 16.278], [1.534, 1.661, 17.43], [1.69, 8.46, 22.431], [7.045, 6.725, 16.791], [3.338, 1.654, 18.698], [2.32, 3.433, 16.582], [5.188, 1.775, 23.961], [5.189, 3.214, 22.433], [5.193, 8.46, 22.432], [1.684, 7.021, 23.961], [6.941, 9.872, 21.95], [10.436, 5.875, 23.536], [3.608, 8.901, 15.972], [1.414, 6.21, 16.919], [1.691, 3.213, 22.431], [3.437, 5.874, 23.538], [8.737, 3.411, 20.291], [8.688, 1.775, 23.96], [6.942, 4.62, 21.952], [8.772, 7.894, 17.337], [7.652, 2.064, 17.727], [6.598, 4.355, 18.565], [7.535, 0.73, 15.392], [4.66, 3.261, 14.099], [2.293, 5.398, 14.573], [6.586, 4.177, 10.842], [3.617, 8.904, 11.695], [5.91, 10.475, 14.602], [9.83, 2.881, 14.557], [0.977, 5.921, 19.657], [4.822, 1.586, 14.598], [0.77, 4.278, 12.751], [4.639, 8.997, 14.12], [6.366, 3.276, 13.332], [7.206, 1.707, 11.421], [6.276, 6.293, 10.848], [2.224, 0.125, 16.118], [2.969, 3.0, 13.42], [2.944, 5.214, 16.432], [9.103, 5.744, 18.082], [7.575, 5.105, 17.317], [2.46, 6.598, 12.07], [0.635, 6.685, 15.003], [2.545, 4.843, 12.665], [6.58, 0.425, 17.228]]}, "structure_after_r2SCAN": {"cell_angstrom": [10.5, 10.5, 29.0], "elements": "Si O O O O Si Si O O O Si O Si O O Si Si O Si Si O O O O O O O Si O O Si O O O O O O O Si O Si Si O O Si O Si O O O O Si O O O O Si O O O Si O O Si O O Si O O Si Si Si O Hf Hf O O O O O O O O Hf O Hf O O O O O Hf O Hf O Hf O O O O O Hf Hf O O Hf Hf O O O O O Hf Hf O O O O Hf Hf O O O O Hf Hf O O O O Hf Hf O O Hf Hf O Hf Hf O O O Hf O O O W O O O Mg O O O O O O O Mg O O W O W O Mg W Mg", "tags": "000001011011011100101010101100101100001101100101011011011110000110100100221222121111112221212121122121112212111222111122122112111222222112212211111111111111111111111111", "positions_angstrom": [[2.89, 8.423, 5.609], [7.888, 6.806, 5.958], [8.286, 2.009, 6.936], [9.665, 8.575, 5.461], [4.387, 8.602, 5.034], [9.867, 4.182, 13.471], [6.776, 9.222, 8.491], [4.361, 3.221, 9.647], [-0.098, 2.998, 17.635], [8.072, 8.752, 7.627], [10.402, 9.73, 11.853], [9.83, 7.701, 9.49], [1.938, 3.24, 6.676], [6.922, 10.52, 9.462], [5.27, 5.735, 9.297], [9.586, 6.079, 9.536], [1.843, 8.073, 8.15], [3.144, 2.26, 6.197], [8.504, 7.985, 10.428], [1.388, 6.0, 6.151], [4.764, 0.882, 10.514], [4.971, 0.527, 5.444], [0.943, 8.503, 11.957], [1.742, 9.541, 5.252], [0.315, 5.142, 9.845], [8.966, 5.626, 8.146], [8.424, 6.331, 10.752], [7.318, 3.275, 11.927], [0.643, 9.047, 7.609], [0.4, 2.81, 6.372], [0.938, 1.248, 9.627], [2.182, 4.626, 5.913], [4.437, 4.856, 12.72], [8.78, 3.815, 12.263], [7.006, 9.18, 5.199], [5.868, 2.868, 5.888], [1.496, 6.551, 7.683], [10.315, 5.756, 5.854], [2.354, 8.07, 11.306], [8.901, 9.124, 11.482], [8.16, 8.385, 6.033], [6.292, 0.526, 10.892], [10.376, 10.441, 13.278], [10.125, 0.452, 5.982], [8.85, 5.644, 6.522], [2.533, 1.097, 9.186], [0.329, 9.528, 6.071], [2.173, 8.054, 9.701], [4.987, 1.571, 7.948], [0.797, 2.656, 10.386], [9.741, 5.606, 14.158], [9.874, 1.693, 6.953], [0.455, 0.103, 10.623], [6.082, 10.019, 12.166], [2.157, 7.042, 5.174], [7.005, 8.107, 9.725], [5.015, 8.722, 12.479], [2.588, 4.48, 10.763], [5.813, 7.404, 12.241], [5.635, 9.435, 7.364], [4.702, 1.822, 6.355], [6.578, 3.609, 8.25], [3.113, 8.473, 7.226], [1.443, 3.987, 9.754], [7.777, 4.003, 15.698], [1.97, 3.516, 8.261], [4.076, 1.673, 9.296], [10.328, 1.296, 8.438], [8.047, 4.34, 6.058], [5.624, 4.214, 9.4], [7.188, 3.207, 6.78], [5.518, 9.542, 5.751], [3.282, 2.011, 21.818], [10.281, 0.54, 23.211], [3.246, 10.04, 19.434], [6.777, 2.01, 21.822], [5.027, 4.498, 23.587], [5.032, 6.939, 23.638], [1.772, 8.398, 14.88], [5.033, 9.747, 23.584], [10.238, 0.682, 16.449], [5.861, 0.657, 18.916], [3.386, 5.533, 18.26], [0.443, 9.853, 15.08], [8.387, 0.577, 19.69], [10.288, 4.164, 19.303], [10.278, 4.538, 21.63], [10.276, 7.262, 21.825], [10.287, 9.789, 21.626], [8.539, 8.453, 19.986], [1.534, 9.744, 23.581], [1.583, 7.332, 18.503], [3.279, 4.539, 21.632], [3.336, 3.545, 19.139], [10.28, 2.013, 21.824], [6.918, 2.369, 19.349], [1.674, 8.665, 20.027], [3.28, 7.259, 21.828], [8.528, 4.498, 23.586], [5.123, 10.132, 16.223], [6.784, 7.258, 21.819], [8.858, 2.099, 15.94], [6.807, 9.543, 19.565], [1.522, 3.253, 19.917], [1.534, 1.686, 23.634], [3.282, 0.54, 23.209], [9.996, 9.924, 19.599], [8.526, 6.942, 23.645], [7.575, 9.28, 17.623], [9.655, 8.288, 15.481], [3.03, 8.812, 17.851], [3.286, 9.784, 21.627], [6.78, 5.792, 23.214], [8.528, 3.128, 22.113], [5.047, 3.058, 19.997], [4.937, 8.836, 19.937], [4.582, 4.316, 15.528], [10.415, 8.392, 18.087], [6.779, 0.542, 23.213], [8.529, 8.378, 22.11], [1.111, 0.4, 18.907], [1.527, 4.494, 23.586], [8.534, 9.751, 23.578], [3.934, 6.902, 16.093], [1.474, 1.631, 17.352], [1.529, 8.375, 22.11], [6.996, 6.7, 16.53], [3.24, 1.528, 18.601], [2.595, 3.494, 17.056], [5.028, 1.691, 23.64], [5.029, 3.13, 22.112], [5.033, 8.376, 22.111], [1.524, 6.937, 23.64], [6.78, 9.788, 21.629], [10.275, 5.79, 23.216], [3.555, 9.093, 15.83], [1.396, 6.215, 16.662], [1.53, 3.128, 22.11], [3.277, 5.79, 23.217], [8.576, 3.35, 19.984], [8.528, 1.691, 23.64], [6.781, 4.536, 21.631], [8.729, 7.828, 17.11], [7.578, 2.132, 17.526], [6.324, 4.331, 18.225], [7.603, 0.79, 15.215], [4.71, 3.349, 13.992], [2.307, 5.384, 14.475], [6.595, 4.191, 10.789], [3.67, 8.95, 11.565], [5.975, 10.521, 14.406], [9.921, 2.904, 14.452], [0.762, 5.871, 19.397], [4.9, 1.653, 14.362], [0.799, 4.298, 12.622], [4.614, 9.054, 13.998], [6.444, 3.409, 13.284], [7.234, 1.736, 11.4], [6.258, 6.273, 10.851], [2.179, 0.247, 15.929], [3.002, 3.059, 13.346], [3.042, 5.383, 16.399], [8.962, 5.596, 17.897], [7.43, 5.053, 17.06], [2.539, 6.661, 12.078], [0.64, 6.732, 14.819], [2.555, 4.879, 12.615], [6.626, 0.461, 16.99]]}, "run_times": ["melt and quench of 2 cells with the learned potential PET-MAD, 64 runs (168 atoms): 2,163 to 6,279 s each on 4 vCPUs (AMD EPYC, Intel Xeon).", "r²SCAN relaxation, 128 runs (168 atoms): 108 to 1,215 s each on 16 vCPUs (AMD EPYC, Intel Xeon).", "HSE06 single point, 4 runs (168 atoms): 489 to 774 s each on 16 vCPUs (AMD EPYC)."]}